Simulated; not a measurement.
{"formula": "Sr3Ga3TaSi2O14", "space_group": "P321", "property": "Bader charges", "method": {"name": "r²SCAN, with Bader's analysis of the density", "program": "our DFT code", "known_error": "In our tests on over 100 crystals, our DFT code's and VASP's mean charges of an element differed by 0.01 e in the median, and by about 0.3 e at most, in perchlorates, where our DFT code's match a calculation with all the electrons."}, "notes": ["Sites are numbered by element in the order of the structure's list, and are given only where an element's atoms differ by 0.05 e or more.", "A Bader charge is not an oxidation state: in a salt it's usually smaller, and in an alloy it also counts how the atoms share the space.", "Our own script averages the atoms' charges, and gives any maximum of the density on a bond between two like atoms of a non-metal or metalloid to those atoms.", "The values leave out spin–orbit coupling.", "The remaining notes are on the crystal's structure and ground state.", "In a wide-gap oxide of Ti, V, Nb, Ta, Mo or W, the gap in r²SCAN is typically 0 to 15% below the measured edge of absorption, by our tests."], "values": {"mean_charges_e": {"Sr": 1.68, "Ga": 1.98, "Ta": 3.05, "Si": 3.3, "O": -1.47}, "charges_of_unlike_sites_e": {"O1": -1.64, "O2": -1.33, "O3": -1.56}, "mean_basin_volumes_Å3": {"Sr": 17.2, "Ga": 8.1, "Ta": 8.8, "Si": 2.9, "O": 15.2}}, "structure": {"cell": {"a": 8.305, "c": 5.079}, "sites": [["Sr", "3e", 0.4282, 0, 0], ["Ga", "3f", 0.7457, 0, 0.5], ["Ta", "1a", 0, 0, 0], ["Si", "2d", "1/3", "2/3", 0.5357], ["O", "2d", "1/3", "2/3", 0.2214], ["O", "6g", 0.0949, 0.2218, 0.2311], ["O", "6g", 0.167, 0.6927, 0.6692]], "relaxed_in": "r²SCAN", "starting_structure": "a measured one from the Crystallography Open Database"}, "ground_state": {"method": "r²SCAN", "program": "our DFT code", "energy_above_hull_meV_per_atom": 0, "magnetic_order": "none"}, "run_times": {"this_property": ["Our DFT code, r²SCAN single point with Bader charges (23 atoms, 180 k-points): 34 s on 4 vCPUs (AMD EPYC)."]}}